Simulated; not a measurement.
{"formula": "CoIrAl2", "space_group": "Fm-3m", "property": "magnetic moments under pressure", "method": {"name": "r²SCAN, from cells of slightly less and more volume with the shape and atoms relaxed, at 0 K", "program": "dft", "known_error": "In our tests of r²SCAN on three strongly magnetic metals, the net moment's fall with pressure was within 12% of the measured one in two of them, but three times too small in YFe₂, and in 29 crystals whose d ln m/d ln V was 1 or more, another meta-GGA found no magnetic order in half, and typically differed by a factor of two in the rest."}, "notes": ["The values leave out spin–orbit coupling.", "The remaining notes are on the crystal's structure and ground state.", "r²SCAN can give a metal moments that are too large, or that the real one lacks, and can choose the wrong order."], "values": {"log_moment_slope_with_log_volume": 2.93, "hydrostatic_bulk_modulus_GPa": 202}, "structure": {"cell": {"a": 5.865}, "sites": [["Co", "4a", 0, 0, 0], ["Ir", "4b", 0.5, 0.5, 0.5], ["Al", "8c", 0.25, 0.25, 0.25]], "relaxed_in": "r²SCAN", "starting_structure": "a calculated one from the Materials Project"}, "ground_state": {"method": "r²SCAN", "program": "dft", "energy_above_hull_meV_per_atom": 0, "magnetic_order": "antiferromagnetic"}, "notes_on_the_results": {"notes": ["With 2% less and more volume (steps of 0.02 in ln V), and the shape and atoms relaxed, in the same magnetic order, the pressure changes by +4.23 and −3.84 GPa, which is a bulk modulus of 202 GPa.", "The integral of the spin density's size, which is 0.32 μB per atom, changes by −5.76% when squeezed and by +5.96% when stretched, so d ln m/d ln V is 2.93."]}, "run_times": {"this_property": ["r²SCAN relaxation in a fixed cell, 5 runs (8 atoms, 864 k-points, spin-polarised, 1 step): 6 to 8 s each on 16 vCPUs (AMD EPYC), summing to 38 s."]}}